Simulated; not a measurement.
{"formula": "Y4FePd", "space_group": "C2/c", "property": "magnetic ground state among collinear orders", "method": {"name": "r²SCAN", "program": "dft", "known_error": "On metals of V to Ni other than oxides and halides in our tests, it told rightly whether a magnet has a net moment or is an antiferromagnet in 82 of 96, made strong magnets' net moments 14% too large on average, and gave moments to 13 of 22 that have no magnetic order. Its competing phases and elements may have used any of our builds. Put on one zero, their energies agreed within 0.13 meV per atom in nine of ten, but about one magnetic run in fifty ended in another state."}, "notes": ["The moments are spins alone, and a site's is that within a sphere whose radius is about 0.4 of its atom's shortest bond.", "A label such as Y1 counts that element's sites, in the structure's order.", "r²SCAN puts the magnetic metals Cr, Fe and Co too low in energy beside many of their compounds, so one that has been made can seem unstable, most of all where that element is among its competing phases.", "Plain r²SCAN's moments in the antiferromagnetic metals that we tested were about right where the measured ones are large, but 1 to 2 μB too high where those are about 2 μB or less. Plain r²SCAN also gives moments, small or large, to many metals that have no magnetic order."], "caution": "Some of these results are doubtful; see the notes after them.", "values": {"magnetic_order": "antiferromagnetic", "kind_of_order_is_decided_in_this_method": true, "net_moment_μB_per_formula_unit": 0.0, "site_moments_μB": {"Y1": [0.28, -0.28], "Y2": [0.24, -0.24], "Fe": [2.36, -2.36], "Pd": [0.04, -0.04]}, "list_of_orders": [{"order": "the ground state's order (spins opposed in none of the Fe–Fe pairs at 3.14 Å and all at 7.57 Å)", "energy_meV_per_magnetic_atom": -10.2}, {"order": "parallel spins on Fe", "energy_meV_per_magnetic_atom": 0}, {"order": "spins opposed in none of the Fe–Fe pairs at 3.14 Å and half at 7.57 Å", "energy_meV_per_magnetic_atom": 25}, {"order": "spins opposed in half of the Fe–Fe pairs at 3.14 Å and all at 7.57 Å", "energy_meV_per_magnetic_atom": 97}, {"order": "spins opposed in all of the Fe–Fe pairs at 3.14 Å and all at 7.57 Å", "energy_meV_per_magnetic_atom": 115}]}, "structure": {"cell": {"a": 9.03, "b": 13.187, "c": 6.288, "beta": 123.41}, "sites": [["Y", "8f", 0.126, 0.1756, 0.1014], ["Y", "8f", 0.203, 0.437, 0.2717], ["Fe", "4e", 0, 1, 0.25], ["Pd", "4e", 0, 0.6368, 0.25]], "relaxed_in": "r²SCAN", "starting_structure": "a calculated one from the Alexandria database"}, "ground_state": {"method": "r²SCAN", "program": "dft", "energy_above_hull_meV_per_atom": 118}, "notes_on_the_results": {"notes": ["By their coarse meshes of k-points, the list's energies can be several meV off.", "Spins are parallel out to 6.29 Å, and opposed in all of the Fe–Fe pairs at 7.62 Å and in none at 7.65 Å. The spins form alternating (010) layers, 6.6 Å apart.", "This is the lowest state found from 15 collinear starts. The list's distances and energies, per Fe, are from rougher runs with fewer k-points, on the structure relaxed from parallel spins. With the two compared states relaxed and with the full k-points, this state lies 13.2 meV per Fe below the state whose large Fe spins are parallel. The list leaves out further states, from +103 up."]}}